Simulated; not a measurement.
{"formula": "Ca8Fe3N8", "space_group": "C2/m", "property": "magnetic ground state among collinear orders", "method": {"name": "r²SCAN", "program": "dft", "known_error": "On metals of V to Ni other than oxides and halides in our tests, it told rightly whether a magnet has a net moment or is an antiferromagnet in 82 of 96, made strong magnets' net moments 14% too large on average, and gave moments to 13 of 22 that have no magnetic order. Its competing phases and elements may have used any of our builds. Put on one zero, their energies agreed within 0.13 meV per atom in nine of ten, but about one magnetic run in fifty ended in another state."}, "notes": ["The moments are spins alone, and a site's is that within a sphere whose radius is about 0.4 of its atom's shortest bond.", "A label such as Fe1 counts that element's sites, in the structure's order.", "The polarisation is averaged over about 0.1 eV.", "r²SCAN can give a metal moments that are too large, or that the real one lacks, and can choose the wrong order."], "caution": "Some of these results are doubtful; see the notes after them.", "values": {"magnetic_order": "ferrimagnetic", "kind_of_order_is_decided_in_this_method": true, "net_moment_μB_per_formula_unit": 2.0, "magnetisation_T": 0.078, "site_moments_μB": {"Fe1": -2.45, "Fe2": 1.7, "N1": -0.08, "N2": 0.07, "N3": 0.07, "N4": 0.06}, "spin_polarisation_at_fermi_level_percent": 100, "whole_band_gap_of_the_insulating_spin_eV": 0.72, "list_of_orders": [{"order": "the ground state's order (spins opposed in none of the Fe2–Fe2 pairs at 4.80 Å, all of the Fe1–Fe2 pairs at 5.07 Å and all at 5.33 Å)", "energy_meV_per_magnetic_atom": -12.2}, {"order": "spins opposed in half of the Fe2–Fe2 pairs at 4.80 Å, half of the Fe1–Fe2 pairs at 5.07 Å and half at 5.33 Å", "energy_meV_per_magnetic_atom": -4.0}, {"order": "spins opposed in half of the Fe2–Fe2 pairs at 4.80 Å, half of the Fe1–Fe2 pairs at 5.07 Å and all at 5.33 Å", "energy_meV_per_magnetic_atom": -3.0}, {"order": "parallel spins", "energy_meV_per_magnetic_atom": 0}, {"order": "spins opposed in all of the Fe2–Fe2 pairs at 4.80 Å, none of the Fe1–Fe2 pairs at 5.07 Å and all at 5.33 Å", "energy_meV_per_magnetic_atom": 2.8}]}, "structure": {"cell": {"a": 17.786, "b": 4.969, "c": 7.073, "beta": 106.24}, "sites": [["Ca", "4i", 0.0919, 0, 0.4679], ["Ca", "4i", 0.1669, 0, 0.97], ["Ca", "4i", 0.3015, 0, 0.6914], ["Ca", "4i", 0.4694, 0, 0.2432], ["Fe", "2a", 0, 0, 0], ["Fe", "4i", 0.312, 0, 0.2928], ["N", "4i", 0.0302, 0, 0.7719], ["N", "4i", 0.2198, 0, 0.331], ["N", "4i", 0.3231, 0, 0.0581], ["N", "4i", 0.3955, 0, 0.4948]], "relaxed_in": "r²SCAN", "starting_structure": "a calculated one from the Materials Project"}, "ground_state": {"method": "r²SCAN", "program": "dft", "energy_above_hull_meV_per_atom": 7}, "notes_on_the_results": {"notes": ["By their coarse meshes of k-points, the list's energies can be several meV off.", "Spins are parallel out to 4.97 Å, and opposed in all of the Fe1–Fe2 pairs at 5.05 Å and in all at 5.35 Å.", "This is the lowest state found from 20 collinear starts. The list's distances and energies, per Fe, are from rougher runs with fewer k-points, on the structure relaxed from parallel spins. With the two compared states relaxed and with the full k-points, this state lies 13.7 meV per Fe below parallel spins. The list leaves out further states, from −0.8 up.", "It is a half-metal, with its gap in the minority spin.", "The ground state's bands, in r²SCAN, touch or overlap only slightly, and that functional can close a real gap."]}}